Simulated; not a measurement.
{"formula": "SrCu2(SeO3)2Cl2", "space_group": "P2_1", "property": "refractive index and optical absorption", "method": {"name": "r²SCAN by independent particles, moved to HSE06's gap, without excitons, local fields, phonons or spin–orbit coupling", "program": "dft", "known_error": "We have no test on magnets, and in our tests on 54 other crystals with direct gaps over 1.2 eV, it missed the refractive index measured below the gap by 3% on average."}, "notes": ["The onsets share the error of HSE06's gap. In our tests on nine magnetic oxides of copper, HSE06's gap was always wider than the measured one, by 1.4 eV on average.", "Coordinates of k are in the reciprocal axes of the conventional cell.", "The remaining notes are on the crystal's structure and ground state.", "r²SCAN can choose the wrong magnetic order, or give one to a crystal that really has none."], "caution": "Some of these results are doubtful; see the notes after them.", "structure": {"cell": {"a": 7.178, "b": 7.224, "c": 8.074, "beta": 96.11}, "sites": [["Sr", "2a", 0.1266, 0, 0.0692], ["Cu", "2a", 0.3023, 0.9887, 0.5892], ["Cu", "2a", 0.3628, 0.5075, 0.0958], ["Se", "2a", 0.128, 0.6529, 0.3827], ["Se", "2a", 0.354, 0.3584, 0.7865], ["Cl", "2a", 0.1197, 0.7512, 0.7826], ["Cl", "2a", 0.4463, 0.2877, 0.376], ["O", "2a", 0.1068, 0.1744, 0.6156], ["O", "2a", 0.1439, 0.6247, 0.1709], ["O", "2a", 0.1874, 0.8836, 0.3846], ["O", "2a", 0.2079, 0.336, 0.945], ["O", "2a", 0.4389, 0.1347, 0.7675], ["O", "2a", 0.4695, 0.9406, 0.0725]], "relaxed_in": "r²SCAN", "starting_structure": "a calculated one from the Materials Project"}, "values": {"refractive_index_at_long_wavelengths": 1.87, "electronic_permittivity": 3.51, "refractive_index_at_589_nm": 1.92, "refractive_index_at_589_nm_by_polarisation": {"perpendicular to the ab plane": 1.9, "along b": 1.91, "along a": 1.94}, "birefringence_at_long_wavelengths": 0.038, "birefringence_at_589_nm": 0.042, "abbe_number": 26, "onset_of_direct_absorption_at_1_per_μm_eV": 3.64, "onset_above_band_gap_eV": 0.06, "onset_of_direct_absorption_at_10_per_μm_eV": 3.87, "direct_absorption_at_589_nm_per_μm": 0, "efficiency_of_an_ideal_solar_cell_0.5_μm_thick_by_direct_absorption_percent": 0.7}, "ground_state": {"method": "r²SCAN", "program": "dft", "energy_above_hull_meV_per_atom": 0, "magnetic_order": "ferrimagnetic"}, "notes_on_the_results": {"notes": ["Every transition is moved up by 2.22 eV, which makes the least direct gap 3.62 eV, as in HSE06. The band gap in HSE06 is 3.58 eV, and without a phonon or the flip of a spin nothing is absorbed between the two.", "The transition across r²SCAN's least direct gap, at a point near k = (0.45, 0, 0.2), is weak: its Kane energy 2|p|²/m is 0.04 eV, as a mean over polarisations. No transition at that point up to 3.0 eV higher has a mean Kane energy of 1 eV.", "Some polarisation reaches 1 per μm at 3.63 eV, and at 3.74 eV all of them do, a spread of 0.11 eV. The first polarisation lies nearly perpendicular to the bc plane and the last along c, 82° apart.", "Up to 11 eV, the mean ε₂, smoothed, has peaks of 1.2 at 4.0 eV, 1.3 at 4.7 eV and 3.3 at 8.0 eV.", "The shift exceeds the gap that it corrects, so the strength of the absorption near the edge is uncertain. Where that absorption is strong, the index is uncertain too, even at long wavelengths. In a magnet one shift for all transitions is crude, and those within an ion's own shell, which colour many such crystals, are missing.", "The remaining notes are on the crystal's structure and ground state.", "Its opposed Cu moments are equal, as in an antiferromagnet, and it counts as ferrimagnetic only because no symmetry relates their sites.", "Without a U, the gap in r²SCAN of a compound with moments on an open d shell can be several times too narrow."]}, "run_times": {"this_property": ["HSE06 single point with band energies (26 atoms, 3×3×3 k-mesh, bands at 10 k-points, spin-polarised): 4.7 min on 16 vCPUs (AMD EPYC).", "r²SCAN single point with independent-particle optics, 2 runs (26 atoms, 120 k-points, spin-polarised): 2.9 min (1 k-point for the optics, 45 empty bands) and 16 min (96 empty bands) on 16 vCPUs (AMD EPYC).", "Together these used 6.1 vCPU-hours."]}}